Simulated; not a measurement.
{"formula": "Ba3MgRu2O9", "space_group": "P-3m1", "property": "band gap and magnetic moments under pressure", "method": {"name": "r²SCAN, from cells of slightly less and more volume with the shape and atoms relaxed, at 0 K", "program": "dft", "known_error": "In our tests of r²SCAN on nine mostly stiff crystals without moments, the gap's dE/d ln V was on average 1.0 eV from the measured one and its dE/dP 7 meV per GPa, though a soft crystal's error per GPa can be many times that, and those tests say nothing of a magnet's slopes."}, "notes": ["The remaining notes are on the crystal's structure and ground state.", "r²SCAN can choose the wrong magnetic order, or give one to a crystal that really has none."], "caution": "Some of these results are doubtful; see the notes after them.", "structure": {"cell": {"a": 5.695, "c": 6.976}, "sites": [["Ba", "1a", 0, 0, 0], ["Ba", "2d", "1/3", "2/3", 0.334], ["Mg", "1b", 0, 0, 0.5], ["Ru", "2d", "1/3", "2/3", 0.8295], ["O", "3e", 0.5, 0, 0], ["O", "6i", 0.1735, 0.8265, 0.6754]], "relaxed_in": "r²SCAN", "starting_structure": "a calculated one from the Alexandria database"}, "values": {"gap_slope_with_pressure_meV_per_GPa": -7.4, "gap_slope_with_log_volume_eV": 1.07, "least_direct_gap_slope_with_log_volume_eV": 0.87, "log_moment_slope_with_log_volume": 0.4, "hydrostatic_bulk_modulus_GPa": 144}, "ground_state": {"method": "r²SCAN", "program": "dft", "energy_above_hull_meV_per_atom": 12, "band_gap_eV": 1.2, "magnetic_order": "antiferromagnetic"}, "notes_on_the_results": {"notes": ["With 2% less and more volume (steps of 0.02 in ln V), and the shape and atoms relaxed, in the same magnetic order, the pressure changes by +3.02 and −2.75 GPa, which is a bulk modulus of 144 GPa. Each 1% of volume changes a by 0.33% and c by 0.34%.", "The r²SCAN gap changes by −22 meV when squeezed and by +21 meV when stretched, so dE/d ln V is 1.07 eV and dE/dP is −7.4 meV per GPa.", "The least direct gap changes by −18 meV when squeezed and by +17 meV when stretched, so its dE/d ln V is 0.87 eV and its dE/dP is −6.0 meV per GPa.", "The integral of the spin density's size, which is 0.35 μB per atom, changes by −0.81% when squeezed and by +0.79% when stretched, so d ln m/d ln V is 0.40.", "A slope of under 1 eV in the volume is within the method's error, so even its sign is unsure.", "The remaining notes are on the crystal's structure and ground state.", "The crystal lies 12 meV per atom above another structure of this formula, one from the Materials Project in space group P6_3/mmc.", "Without a U, the gap in r²SCAN of a compound with moments on an open d shell can be several times too narrow.", "The ground state leaves out spin–orbit coupling, which is strong on Ru, and can change or remove the moments, and with them the order and any gap."]}, "run_times": {"this_property": ["r²SCAN relaxation in a fixed cell, 5 runs (15 atoms, 243 k-points, spin-polarised): from 19 s (1 step) to 48 s (5 steps) on 16 vCPUs (Intel Xeon), summing to 2.9 min.", "r²SCAN single point with band energies, 3 runs (15 atoms, 243 k-points, spin-polarised): from 20 s to 25 s (both of those: bands at 52 k-points) on 16 vCPUs (Intel Xeon), summing to 69 s.", "Together these used 64 vCPU-minutes."]}}